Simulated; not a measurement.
{"formula": "Sr2NF", "space_group": "Fd-3m", "property": "point defect", "of": {"defect": "F vacancy"}, "method": {"name": "r²SCAN supercell at one k-point, searched from several starting structures in PBEsol, relaxed in VASP, given its energies by single points in our DFT code, corrected for its size, and set against HSE06's band edges", "program": "VASP 6.6.1 for the supercells' structures, with our DFT code for their energies, our DFT code for the band edges and the permittivity, and pydefect 0.10.1 for the correction", "known_error": "Seven anion vacancies' levels were 0.6 eV from measured ones on average; formation energies were 0.5 eV off for Schottky and Frenkel pairs, nearly all in halides, and a like calculation of neutral oxygen vacancies was 0.8 eV off. All those tests but the oxygen vacancies' had VASP's energies for the supercells, and not our DFT code's. The cells weren't relaxed again in our DFT code, which would usually change the energies only slightly. A capture's relaxation and emission peak are more sensitive to that."}, "notes": ["Charges from +1 to −1 were calculated, in a supercell of 64 atoms whose images lie 10.6 Å apart. There, at one mean-value k-point, away from Γ, VASP relaxed six defect structures with PBEsol, and then, with r²SCAN, the best at each charge that the defect held. A relaxation stops, often at its first step in the second functional, once it is predicted to gain under 4 meV more in the first or 8 meV in the second, and that gain is counted. One that runs out of steps may have up to 50 meV left. The size correction (after Kumagai and Oba) uses a static permittivity of 21.", "The remaining notes are on the crystal's structure and ground state.", "The gap in r²SCAN is typically 20 to 30% too narrow, by our tests."], "caution": "Some of these results are doubtful; see the notes after them.", "structure": {"origin_choice": 2, "cell": {"a": 10.644}, "sites": [["Sr", "32e", 0.2411, 0.2411, 0.2411], ["N", "16c", 0, 0, 0], ["F", "16d", 0.5, 0.5, 0.5]], "relaxed_in": "r²SCAN", "starting_structure": "a calculated one from the Open Quantum Materials Database"}, "values": {"host_band_gap_eV": 2.45, "stable_charges": [1, 0, -1], "transition_levels": [{"charges": "+1/0", "above_valence_band_eV": 0.98, "below_conduction_band_eV": 1.46}, {"charges": "0/-1", "above_valence_band_eV": 2.08, "below_conduction_band_eV": 0.36}], "formation_energy_with_fermi_level_at_valence_band_top_eV": {"+1": -0.77, "0": 0.22, "-1": 2.3}, "formation_energy_with_fermi_level_in_mid_gap_eV": 0.22, "growth_for_these_energies": {"favours_the_defect": "most", "chemical_potentials_from_elements_at_0_K_eV": {"F": -6.23}, "in_equilibrium_with": ["solid Sr₂N from the Materials Project"]}, "opposite_growth": {"chemical_potentials_from_elements_at_0_K_eV": {"F": -6.06}, "in_equilibrium_with": ["N₂ gas at 1000 K and 1 bar", "solid SrF₂ from the Materials Project"], "adds_to_formation_energy_eV": 0.17}, "unpaired_electrons": {"+1": 0, "0": 1, "-1": 0}, "capture_of_a_carrier": {"charge_before": 1, "captures": "electron", "zero_phonon_line_eV": 1.46, "relaxation_energy_eV": 0.53, "mean_phonon_energy_meV": 38, "huang_rhys_factor": 14.0, "classical_barrier_to_nonradiative_capture_eV": 0.41, "emission_peak_if_radiative_eV": 0.93, "emission_width_at_300_K_eV": 0.42}}, "ground_state": {"method": "r²SCAN", "program": "our DFT code", "energy_above_hull_meV_per_atom": 0, "magnetic_order": "none"}, "notes_on_the_results": {"notes": ["Aligned by the mean electrostatic potential, HSE06's valence-band top lies 0.51 eV below r²SCAN's, and its conduction-band bottom 0.18 eV above r²SCAN's, whose gap is 1.76 eV with the supercell's settings. Unless it is said below, a deep level stays put while those edges move, so its depth changes by that edge's shift.", "The formation energies and levels are from single points in our DFT code with r²SCAN, at the same k-point, on the structures that VASP relaxed: the perfect cell's and the defect's at charges of +1, 0 and −1. The elements' energies are our DFT code's too, as the chemical potentials are. The structures, the spins, the orbitals that decide which states count and the relaxation that follows a capture are VASP's. So are r²SCAN's own gap and band edges above.", "At a charge of +1, its 6 nearest Sr (at first 2.76 Å away) move about 0.1 Å outwards. At a charge of 0, with one unpaired electron, its 6 nearest Sr (at first 2.76 Å away) move about 0.05 Å outwards. At a charge of −1, its 6 nearest Sr (at first 2.76 Å away) move by under 0.05 Å on average.", "At a charge of +1 the defect can capture an electron from the conduction-band bottom, which frees 1.46 eV. The atoms then move, by 1.9 amu^½ Å in mass-weighted distance, and give 0.53 eV to phonons, so the emission peaks at 0.93 eV. Of that relaxation, 0.33 eV is the correction for the cell's size, mostly for the ions' polarisation beyond it. The motion and its forces are only those within the cell. By the forces that set off that motion, the phonons' mean energy is 38 meV, and so the Huang–Rhys factor is 14. That makes the band 0.33 eV wide at half its height in the cold, and 0.42 eV at 300 K. The two states' parabolas cross 0.41 eV up, which is the classical barrier to capture without light. Any error in HSE06's gap passes into these energies. Stiff modes rule the phonons' mean energy, so the Huang–Rhys factor is a lower bound. In our tests in GaN, this method's emission peaks were 0.15 to 0.9 eV too low.", "F₂ and N₂ are taken as no richer than at 1000 K and 1 bar, and all else is at 0 K. With the Fermi level less than 0.77 eV above the valence-band top, or less than 0.15 eV below the conduction-band bottom, its energy is below zero, so it would form until it had pushed the Fermi level back.", "HSE06 often makes so wide a gap too narrow, by a few tenths of an eV or, in the widest, by over 2 eV, so levels may lie further from one edge or both than is given, and one just inside the true gap may be missed. The edges' error also passes into the formation energies of charged states, and of those with a shallow or localised carrier.", "Another form of this crystal is 2 meV per atom lower, so this one may be unstable to a distortion that this supercell can't hold."]}, "run_times": {"this_property": ["Our DFT code, r²SCAN single point, 5 runs: from 6 s (16 atoms, 3×3×3 k-mesh) to 59 s (64 atoms, 1 k-point) on 4 vCPUs, summing to 2.0 min.", "Our DFT code, HSE06 single point with band energies (16 atoms, 3×3×3 k-mesh, bands at 2 k-points): 37 s on 16 vCPUs (AMD EPYC).", "Our DFT code, r²SCAN single point with band energies (16 atoms, 4×4×4 k-mesh, bands at 4 k-points): 9 s on 4 vCPUs (AMD EPYC).", "Our DFT code, r²SCAN DFPT Γ-point phonons, permittivity and Born charges with their ground state (16 atoms, 4×4×4 k-mesh, further k-points of its own for the field's response): 23 s on 16 vCPUs (AMD EPYC).", "pydefect, finite-size charge corrections, 6 runs: 2 to 3 s each on 4 vCPUs (AMD EPYC), summing to 16 s.", "Its runs, timed or not, include those on the perfect crystal, and any on an element, but not those behind its hull of competing phases."]}}